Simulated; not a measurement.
{"title": "On δ-ZnCl₂(100), one Zn atom takes 2 NMe₂ in exchange for the surface's halide", "sort": "ligand exchange", "process": "A model of a step in thermal atomic layer etching. Materials and reagents are varied systematically, so this pair needn't be a known or workable etch.", "surface": "δ-ZnCl₂(100). The reacting atom is one of the top Zn atoms, chosen for its low coordination. It starts with 4 Cl as neighbours, of which no Cl is terminal.", "notation": "Each energy is that of its equation's right side less the left, so it's negative where energy is released. What isn't in square brackets is a gas. NMe₂ is dimethylamide.", "series": [{"series": "On chlorides, heavier halides and chlorinated surfaces, a metal atom takes 2 NMe₂ in exchange for the surface's halide", "what_changes": "the surface", "here": "δ-ZnCl₂(100)"}, {"series": "On δ-ZnCl₂(100), one Zn atom takes 2 of an anionic ligand in exchange for the surface's halide", "what_changes": "the ligand", "here": "NMe₂"}, {"series": "On δ-ZnCl₂(100), one Zn atom takes one NMe₂ after another", "what_changes": "their number", "here": 2}, {"series": "On chlorides, heavier halides and chlorinated surfaces, a metal atom takes as many NMe₂ as its valence", "what_changes": "the surface", "here": "δ-ZnCl₂(100)"}], "method": {"slab": "The slab was cut from the crystal, at r²SCAN+rVV10's lattice, as a stoichiometric and nonpolar one whose ending the learned potential PET-MAD chose. Both its sides were relaxed in r²SCAN+rVV10 before its lowest atoms were held. For this record DFT relaxed all but the 25 held atoms of the slab's 72 (Zn₂₄Cl₄₈), in a periodic cell of 14.26 by 14.26 Å at 64° (1.82 nm²) that is 30 Å high.", "dft": "Plane-wave PAW DFT in our DFT code, with a cutoff of 570 eV (around which the plane waves fade out), the Γ point alone, Gaussian smearing of 0.02 eV and a dipole correction. Each gas is one molecule in a box, at the same cutoff. Structures were converged on r²SCAN+rVV10's own forces, to 0.03 eV/Å unless a doubt says otherwise, by our optimiser, in which a learned potential only chooses the next point. Each energy is then a single point with a search for lower electronic states, magnetic ones included. The values in HSE06-D3(BJ), rev-vdW-DF2, RPBE and ωB97M-V are such single points on r²SCAN+rVV10's structures, and not those methods' own minima or saddles. RPBE has no dispersion term, so can put a state that dispersion binds, as it does a large adsorbed molecule, far too high. VASP 6.6.1 repeated r²SCAN+rVV10's single points, with its own PAW datasets and a cutoff of 600 eV.", "search": "Each changed surface was searched with the potential PET-MAD-S 1.6, learned from r²SCAN without spin, with D3(BJ) added, in 144 to 960 relaxations from random starts, short hot dynamics, ligands placed anew and hops of anions. Only forms in which every ligand is whole and bonded to the reacting atom, and no other metal atom has moved by over 1.6 Å, were counted. Those counts include a deeper search, from new starts and with more moves of anions, for the surface with 2 NMe₂ on its Zn atom and 2 Cl fewer and the surface without its Zn atom and 2 Cl. The vacancy was also searched without the limit on moves. Molecules' shapes and spins were searched with the learned potential OrbMol-v2. DFT relaxed the lowest one or few of each, and its own lowest is given. A lower form may exist.", "crystal": "The bulk crystal is ZnCl₂ in the space group Pna2_1, relaxed in r²SCAN+rVV10, with a 4×3×4 mesh of k-points."}, "known_errors": ["This sort missed our check against the temperatures at which chlorosilanes and TiCl₄ begin to etch fluoride powders, which tests only an order. Over 17 cases, the energy of an atom's whole removal from one flat face in r²SCAN+rVV10 put 28 of 38 like pairs (74%) in the measured order, where the mark was 75% and chance gives 50%. Those cases rest on seven slabs, and no other ligand or sort of surface was tested.", "A search with twice the effort and another seed led DFT to a form of one of the changed surfaces over 0.1 eV lower in 11 of 46 repeated cases (by up to 1.33 eV). Those repeats were made without any deeper search. On halides, slabs with 1.5 to 2.1 times the atoms changed 12 cases' energies by 0.076 eV on average (2.1% of their mean size), and by at most 0.22. VASP, on the same structures and where it found the same total moments, changed 26 cases' energies by 0.035 eV on average (1.3% of their mean size), and by at most 0.18. A finer k-mesh changed 24 cases' energies by 0.007 eV on average (0.2% of their mean size), and by at most 0.08.", "With two or more ligands on the atom, one search alone can miss a far lower form. ", "Molecules and crystals passed our check of the changes between like cases, against measured or tabulated enthalpies, which include the vibrations that these energies lack. r²SCAN+rVV10's mean errors, with their shares of the enthalpies' mean size, were 0.17 eV (5%) for 19 sublimations of halides, 0.10 eV (9%) for 13 gaseous dimers and adducts, 0.31 eV (33%) for 9 gas reactions that each exchange two to four F for Cl (half of it from InF₃ alone) and 0.33 eV (35%) for 4 reactions that form gaseous acetylacetonates. In the first two groups its values mostly lie above the enthalpies. On r²SCAN+rVV10's structures the four shares were 4, 8, 50 and 52% in HSE06-D3(BJ); 11, 10, 39 and 46% in rev-vdW-DF2; 43, 42, 41 and 53% in RPBE; 4, 5, 35 and 24% in ωB97M-V.", "Energies are electronic ones, extrapolated to no smearing, with no zero-point, thermal or entropy terms and no spin–orbit coupling. They hold for this slab and coverage, and the slab's size wasn't varied for this case.", "These are differences between minima. No barrier was calculated, nor any decomposition of the ligands, and each gas is the one written molecule, though some would condense or form larger ones."], "values": [{"quantity": "energy to take up the last ligand from its acid", "definition": "[the surface with 1 NMe₂ on its Zn atom and 1 Cl fewer] + HNMe₂ → [the surface with 2 NMe₂ on its Zn atom and 2 Cl fewer] + HCl", "eV": {"r²SCAN+rVV10": 0.83, "HSE06-D3(BJ)": 0.93, "rev-vdW-DF2": 0.8, "RPBE": 1.49, "ωB97M-V": 0.8, "r²SCAN+rVV10 in VASP": 0.82}, "agreement": "The 4 methods with dispersion agree on the sign, and span 0.13 eV, or 16% of r²SCAN+rVV10's value. RPBE, without dispersion, has the same sign as r²SCAN+rVV10."}, {"quantity": "energy for the atom to leave with its ligands", "definition": "[the surface with 2 NMe₂ on its Zn atom and 2 Cl fewer] → [the surface without its Zn atom and 2 Cl] + Zn(NMe₂)₂", "eV": {"r²SCAN+rVV10": 3.64, "HSE06-D3(BJ)": 3.61, "rev-vdW-DF2": 3.21, "RPBE": 1.25, "ωB97M-V": 3.74, "r²SCAN+rVV10 in VASP": 3.66}, "agreement": "The 4 methods with dispersion agree on the sign, and span 0.53 eV, or 15% of r²SCAN+rVV10's value. RPBE, without dispersion, has the same sign as r²SCAN+rVV10."}, {"quantity": "energy for the atom to leave as its plain halide", "definition": "[the starting surface] → [the surface without its Zn atom and 2 Cl] + ZnCl₂", "eV": {"r²SCAN+rVV10": 2.59, "HSE06-D3(BJ)": 2.62, "rev-vdW-DF2": 2.22, "RPBE": 1.17, "ωB97M-V": 2.52, "r²SCAN+rVV10 in VASP": 2.59}, "agreement": "The 4 methods with dispersion agree on the sign, and span 0.40 eV, or 15% of r²SCAN+rVV10's value. RPBE, without dispersion, has the same sign as r²SCAN+rVV10."}, {"quantity": "energy of the whole removal from this site", "definition": "[the starting surface] + 2 HNMe₂ → [the surface without its Zn atom and 2 Cl] + Zn(NMe₂)₂ + 2 HCl", "eV": {"r²SCAN+rVV10": 5.14, "HSE06-D3(BJ)": 5.26, "rev-vdW-DF2": 4.58, "RPBE": 3.75, "ωB97M-V": 5.14, "r²SCAN+rVV10 in VASP": 5.12}, "agreement": "The 4 methods with dispersion agree on the sign, and span 0.68 eV, or 13% of r²SCAN+rVV10's value. RPBE, without dispersion, has the same sign as r²SCAN+rVV10."}, {"quantity": "energy of the vacancy's healing", "definition": "[the surface without its Zn atom and 2 Cl] → [the surface without its Zn atom and 2 Cl, with its other metal atoms free to change sites]", "eV": {"r²SCAN+rVV10": -0.78, "HSE06-D3(BJ)": -0.8, "rev-vdW-DF2": -0.72, "RPBE": -0.49, "ωB97M-V": -0.75, "r²SCAN+rVV10 in VASP": -0.79}, "agreement": "The 4 methods with dispersion agree on the sign, and span 0.08 eV, or 10% of r²SCAN+rVV10's value. RPBE, without dispersion, has the same sign as r²SCAN+rVV10."}, {"quantity": "energy of the whole removal from the bulk crystal", "definition": "[one Zn atom's share of the bulk crystal] + 2 HNMe₂ → Zn(NMe₂)₂ + 2 HCl", "eV": {"r²SCAN+rVV10": 4.17, "HSE06-D3(BJ)": 4.25, "rev-vdW-DF2": 3.66, "RPBE": 3.02, "ωB97M-V": 4.18}, "agreement": "The 4 methods with dispersion agree on the sign, and span 0.59 eV, or 14% of r²SCAN+rVV10's value. RPBE, without dispersion, has the same sign as r²SCAN+rVV10."}], "notes": ["The energies of leaving and removal are to the vacancy at the atom's own site. Adding the energy of healing gives them once its neighbours have moved."], "states": {"about": "All of these are r²SCAN+rVV10's, unless a key names another method. An atom's number is its place in the cell, and a bonded neighbour is any atom within about 1.3 times the sum of the covalent radii. A slab's gap and edges are those of the whole thin slab at its k-points, surface states and underside included, so they aren't the material's own. Where a molecule has no bound empty level, its LUMO is a state of its box. The dipole is the whole cell's, and is positive where its positive end is on top. Numbers differ from state to state. Positions are those of the reacting atom, its ligands and their bonded neighbours, or of the atoms around a vacancy, with the vacuum along +z.", "each": [{"state": "the starting surface", "formula": "Zn₂₄Cl₄₈", "bonded_neighbours_Å": {"Zn21": "Cl45 2.27, Cl48 2.27, Cl63 2.29, Cl62 2.31"}, "bonds_that_tie_it_to_the_surface_Å": {"Zn21": [2.27, 2.27, 2.29, 2.31]}, "bader_charges_e": {"Zn21": 1.19}, "gap_eV": {"r²SCAN+rVV10": 3.82, "HSE06-D3(BJ)": 4.74}, "band_edges_from_the_vacuum_eV": {"r²SCAN+rVV10": {"highest_filled": -7.2, "lowest_empty": -3.38}, "HSE06-D3(BJ)": {"highest_filled": -7.83, "lowest_empty": -3.09}}, "dipole_e_Å": 0.49, "positions_Å": "Zn21 11.65 11.70 14.50; Cl45 13.78 12.43 14.23; Cl48 10.77 11.55 12.42; Cl62 10.35 13.33 15.52; Cl63 11.75 9.76 15.71"}, {"state": "the surface with 1 NMe₂ on its Zn atom and 1 Cl fewer", "formula": "Zn₂₄C₂H₆NCl₄₇", "other_starts_relaxed_by_dft_lie_higher_by_eV": [0.14], "bonded_neighbours_Å": {"Zn21": "N72 2.00, Cl48 2.28, Cl45 2.31, Cl62 2.40"}, "bonds_that_tie_it_to_the_surface_Å": {"Zn21": [2.28, 2.31, 2.4]}, "ligands'_bonds_to_metal_atoms_Å": ["NMe₂: N72–Zn11 1.99, N72–Zn21 2.00"], "rise_from_its_starting_place_Å": 0.0, "bader_charges_e": {"Zn21": 1.18, "N72": -1.16, "sum over the ligands": -0.43}, "gap_eV": {"r²SCAN+rVV10": 3.81, "HSE06-D3(BJ)": 4.74}, "dipole_e_Å": 0.86}, {"state": "the surface with 2 NMe₂ on its Zn atom and 2 Cl fewer", "formula": "Zn₂₄C₄H₁₂N₂Cl₄₆", "other_starts_relaxed_by_dft_lie_higher_by_eV": [0.22], "bonded_neighbours_Å": {"Zn21": "N80 1.96, N71 1.99, Cl47 2.32, Cl61 2.53"}, "bonds_that_tie_it_to_the_surface_Å": {"Zn21": [2.32, 2.53]}, "ligands'_bonds_to_metal_atoms_Å": ["NMe₂: N71–Zn19 2.01, N71–Zn21 1.99", "NMe₂: N80–Zn15 1.98, N80–Zn21 1.96"], "rise_from_its_starting_place_Å": 0.23, "bader_charges_e": {"Zn21": 1.16, "N71": -1.17, "N80": -1.18, "sum over the ligands": -0.93}, "gap_eV": {"r²SCAN+rVV10": 3.61, "HSE06-D3(BJ)": 4.57}, "band_edges_from_the_vacuum_eV": {"r²SCAN+rVV10": {"highest_filled": -6.53, "lowest_empty": -2.92}, "HSE06-D3(BJ)": {"highest_filled": -7.18, "lowest_empty": -2.62}}, "dipole_e_Å": 0.95, "positions_Å": "Zn15 13.36 14.48 13.31; Zn19 9.00 14.55 14.32; Zn21 11.39 12.35 14.74; Cl47 10.76 11.78 12.57; Cl61 11.70 10.02 15.67; N71 9.93 13.36 15.64; C72 8.94 12.41 16.21; C73 10.43 14.16 16.78; H74 8.56 11.73 15.45; H75 8.09 12.94 16.65; H76 9.41 11.80 16.99; H77 10.95 13.52 17.51; H78 9.60 14.65 17.30; H79 11.11 14.93 16.44; N80 13.25 12.95 14.58; C81 14.10 11.89 14.02; C82 13.78 13.31 15.91; H83 13.71 11.55 13.06; H84 14.16 11.03 14.70; H85 15.12 12.26 13.86; H86 13.20 14.13 16.35; H87 13.75 12.44 16.58; H88 14.82 13.63 15.84"}, {"state": "HNMe₂", "formula": "C₂H₇N", "bonded_neighbours_Å": {"H1": "N2 1.01"}, "bader_charges_e": {"H1": 0.34, "N2": -1.03}}, {"state": "HCl", "formula": "HCl", "bonded_neighbours_Å": {"H1": "Cl2 1.28"}, "bader_charges_e": {"H1": 0.29, "Cl2": -0.29}}, {"state": "the surface without its Zn atom and 2 Cl", "formula": "Zn₂₃Cl₄₆", "other_starts_relaxed_by_dft_lie_higher_by_eV": [0.04, 0.05, 0.1, 0.15, 0.31], "bonded_neighbours_Å": {"Cl47": "Zn15 2.44, Zn20 2.44, Zn19 2.46", "Cl44": "Zn15 2.26, Zn16 2.30", "Zn15": "Cl40 2.25, Cl41 2.26, Cl44 2.26, Cl47 2.44", "Zn19": "Cl57 2.24, Cl51 2.25, Cl55 2.25, Cl47 2.46", "Zn16": "Cl39 2.25, Cl60 2.26, Cl44 2.30, Cl59 2.32", "Zn11": "Cl38 2.26, Cl45 2.29, Cl58 2.29, Cl35 2.30", "Cl60": "Zn16 2.26, Zn9 2.28", "Zn9": "Cl33 2.26, Cl60 2.28, Cl42 2.30, Cl56 2.31"}, "gap_eV": {"r²SCAN+rVV10": 3.77, "HSE06-D3(BJ)": 4.7}, "dipole_e_Å": 0.41, "positions_Å": "Zn9 18.07 11.44 13.93; Zn11 4.97 19.63 13.51; Zn15 12.40 14.30 13.36; Zn16 15.79 14.43 14.36; Zn19 8.75 14.84 13.84; Cl44 13.97 13.02 14.37; Cl47 10.38 13.01 13.81; Cl60 17.35 13.09 15.32"}, {"state": "Zn(NMe₂)₂", "formula": "ZnC₄H₁₂N₂", "bonded_neighbours_Å": {"Zn1": "N11 1.78, N2 1.78"}, "bader_charges_e": {"Zn1": 1.04, "N2": -1.22, "N11": -1.22}, "homo_lumo_gap_eV": {"r²SCAN+rVV10": 3.98, "HSE06-D3(BJ)": 4.63}, "positions_Å": "Zn1 9.60 9.06 8.28; N2 11.05 10.01 8.73; C3 11.59 10.04 10.06; C4 11.72 10.92 7.83; H5 11.08 9.34 10.72; H6 11.51 11.04 10.51; H7 12.66 9.77 10.07; H8 11.29 10.87 6.83; H9 12.79 10.68 7.75; H10 11.64 11.96 8.18; N11 8.18 8.10 7.83; C12 6.82 8.57 7.93; C13 8.25 6.76 7.28; H14 6.21 7.92 8.58; H15 6.32 8.61 6.95; H16 6.79 9.58 8.35; H17 7.82 6.71 6.27; H18 7.70 6.04 7.90; H19 9.29 6.42 7.22"}, {"state": "ZnCl₂", "formula": "ZnCl₂", "bonded_neighbours_Å": {"Zn1": "Cl3 2.05, Cl2 2.05"}, "bader_charges_e": {"Zn1": 1.09, "Cl3": -0.55}}, {"state": "the surface without its Zn atom and 2 Cl, with its other metal atoms free to change sites", "formula": "Zn₂₃Cl₄₆", "other_starts_relaxed_by_dft_lie_higher_by_eV": [0.44, 0.49], "bonded_neighbours_Å": {"Zn15": "Cl60 2.26, Cl59 2.27, Cl39 2.27, Cl40 2.28", "Cl60": "Zn20 2.25, Zn15 2.26", "Cl59": "Zn15 2.27, Zn19 2.27", "Zn20": "Cl60 2.25, Cl47 2.27, Cl49 2.27, Cl46 2.28", "Zn11": "Cl43 2.25, Cl45 2.27, Cl52 2.28, Cl56 2.31", "Cl45": "Zn10 2.27, Zn11 2.27", "Zn14": "Cl48 2.27, Cl38 2.28, Cl61 2.30, Cl58 2.31", "Zn10": "Cl51 2.25, Cl32 2.26, Cl45 2.27, Cl33 2.27"}, "gap_eV": {"r²SCAN+rVV10": 3.81, "HSE06-D3(BJ)": 4.74}, "dipole_e_Å": 0.57}]}, "run_times": ["r²SCAN+rVV10 relaxation in our DFT code, with the learned potential PET-MAD choosing the steps, 15 runs (69 to 88 atoms): 26 to 143 s each on 16 vCPUs (AMD EPYC, Intel Xeon).", "r²SCAN+rVV10 single point in our DFT code, with a search for lower electronic states, 15 runs (69 to 88 atoms): 45 to 229 s each on 16 vCPUs (AMD EPYC, AMD EPYC 9755, Intel Xeon, Intel Xeon 6975P-C).", "search for low forms with the learned potential PET-MAD and D3(BJ), 7 runs (69 to 88 atoms): 597 to 3,080 s each on 16 vCPUs (AMD EPYC, Intel Xeon).", "search for low forms with the learned potential PET-MAD and D3(BJ) (72 atoms): 1,075 s on 32 vCPUs (AMD EPYC).", "rev-vdW-DF2 single point in our DFT code, with a search for lower electronic states, 5 runs (69 to 88 atoms): 39 to 149 s each on 16 vCPUs (AMD EPYC, Intel Xeon).", "RPBE single point in our DFT code, with a search for lower electronic states, 5 runs (69 to 88 atoms): 20 to 103 s each on 16 vCPUs (AMD EPYC, Intel Xeon).", "HSE06-D3(BJ) single point in our DFT code, with a search for lower electronic states, 2 runs (72 to 88 atoms): 16 s each on one H100.", "ωB97M-V single point in our DFT code, with a search for lower electronic states, 2 runs (69 to 72 atoms): 34 to 36 s each on one H200.", "HSE06-D3(BJ) single point in our DFT code, with a search for lower electronic states, 2 runs (69 to 80 atoms): 200 to 689 s each on 16 vCPUs (AMD EPYC, Intel Xeon).", "ωB97M-V single point in our DFT code, with a search for lower electronic states, 2 runs (80 to 88 atoms): 42 to 43 s each on one H100.", "search for a molecule's low forms with the learned potential OrbMol-v2, 4 runs (2 to 19 atoms): 9 to 77 s each on 8 vCPUs (AMD EPYC, Intel Xeon).", "r²SCAN+rVV10 relaxation of a molecule in our DFT code, with the learned potential OrbMol-v2 choosing the steps, 4 runs (2 to 19 atoms): 13 to 30 s each on 16 vCPUs (AMD EPYC).", "r²SCAN+rVV10 single point of a molecule in our DFT code, with a search for lower electronic states, 3 runs (2 to 10 atoms): 37 to 41 s each on 8 vCPUs (AMD EPYC).", "rev-vdW-DF2 single point of a molecule in our DFT code, with a search for lower electronic states, 4 runs (2 to 19 atoms): 21 to 40 s each on 8 vCPUs (AMD EPYC).", "RPBE single point of a molecule in our DFT code, with a search for lower electronic states, 4 runs (2 to 19 atoms): 9 to 128 s each on 8 vCPUs (AMD EPYC, Intel Xeon).", "HSE06-D3(BJ) single point of a molecule in our DFT code, with a search for lower electronic states, 3 runs (2 to 10 atoms): 17 to 29 s each on 8 vCPUs (AMD EPYC).", "ωB97M-V single point of a molecule in our DFT code, with a search for lower electronic states, 3 runs (2 to 10 atoms): 60 to 83 s each on 8 vCPUs (AMD EPYC).", "ωB97M-V single point in our DFT code, with a search for lower electronic states (69 atoms): 724 s on 16 vCPUs (AMD EPYC).", "a run of our DFT code that needed more memory (19 atoms): 28 s on 8 vCPUs (AMD EPYC).", "r²SCAN+rVV10 single point of a molecule in our DFT code, with a search for lower electronic states (19 atoms): 158 s on 16 vCPUs (Intel Xeon).", "HSE06-D3(BJ) single point of a molecule in our DFT code, with a search for lower electronic states (19 atoms): 116 s on 16 vCPUs (Intel Xeon).", "ωB97M-V single point of a molecule in our DFT code, with a search for lower electronic states (19 atoms): 370 s on 16 vCPUs (Intel Xeon).", "HSE06-D3(BJ) single point in our DFT code, with a search for lower electronic states (69 atoms): 14 s on one H200.", "r²SCAN+rVV10 single point of the bulk crystal in our DFT code, with a search for lower electronic states (12 atoms): 8 s on 16 vCPUs (AMD EPYC).", "rev-vdW-DF2 single point of the bulk crystal in our DFT code, with a search for lower electronic states (12 atoms): 7 s on 16 vCPUs (AMD EPYC).", "RPBE single point of the bulk crystal in our DFT code, with a search for lower electronic states (12 atoms): 6 s on 16 vCPUs (AMD EPYC).", "HSE06-D3(BJ) single point of the bulk crystal in our DFT code, with a search for lower electronic states (12 atoms): 15 s on one H200.", "ωB97M-V single point of the bulk crystal in our DFT code, with a search for lower electronic states (12 atoms): 20 s on one H200."]}